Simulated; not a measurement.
{"material": "A free film of brookite (Pbca) TiO2 with (100) faces, 3 layers of cations thick, at its crystal's own lattice, bare", "series": ["A free film of brookite (Pbca) TiO2 with (100) faces, at its crystal's own lattice, bare. What changes is the thickness."], "method": "Plane-wave PAW DFT in VASP 6.6.1, with static nuclei and a 600 eV cutoff, on a neutral periodic film of Ti6O12 with 14 Å of vacuum and a dipole correction. It was cut from the crystal's r²SCAN+rVV10 structure (indexed on a cell of 9.167, 5.441 and 5.123 Å at 90.0°, 90.0° and 90.0°), with a face of 5.123 × 5.441 Å at 90.0°. Energies are on a 2×2 k-mesh that is shifted off Γ. Levels are on a 2×2 one with Γ, which can miss a band's edge, and so are HSE06's energies, as differences from r²SCAN+rVV10's. One-shot HSE06 is HSE06's energy and levels on r²SCAN+rVV10's orbitals, without self-consistency. There is no vibrational energy, substrate or electrode. The learned potential PET-MAD, with an electrostatic term of ours, relaxed 366 arrangements of a face on 1 cut between the layers of cations, with the inside held, and then 14 whole films. With its steps, r²SCAN+rVV10 relaxed 1 structure. No larger cell was searched, and no other phase unless the film fell into it. Every atom was free, with no symmetry. The other functionals' values are single points on that structure and on its crystal's. By our own marks, a film keeps its phase if at most a twentieth of its middle layers' bonds break, as few are new, and as vectors they lie within 0.35 Å of the crystal's on average. A bond that moves by over 1.2 Å counts as broken.", "known_errors": ["r²SCAN+rVV10's bare surface energies, as means over Wulff shapes, against 17 measured on oxides, nearly all by calorimetry on powders: 28% off on average (our mark is 25%), and 7 are too large in size; the changes between them are 79% off (mark 50%), and 37 of 49 go the right way. This missed our marks. The measurements disagree too: monoclinic ZrO2 has 3.45 J/m² by its heat of solution (Radha et al., 2009), and 1.93 by that of adsorbing water (Drazin and Castro, 2015).", "r²SCAN+rVV10's shifts of the outer atoms, against 18 from diffraction on TiO2, Al2O3, MgO and ZnO: 64% off on average (our mark is 40%), and 12 are too large in size; 16 of 18 have the right sign. This missed our marks.", "The crystals' ionisation energies in HSE06, one-shot or self-consistent, against 9 from photoemission on oxides and GaN: 7% off on average (our mark is 10%), and 3 are too large in size; the changes between them are 71% off (mark 50%), and 24 of 27 go the right way. This missed our marks.", "A search with twice the effort, from another seed, found a lower form, by over 0.02 J/m², in 0 of 40 bare films that keep their phase. The largest gain was 0.00 J/m², or 0% of their mean surface energy.", "The records give the forms so found, but a film with no such start may have missed as much.", "In PBEsol, Quantum ESPRESSO's energies for each area differ from VASP's by 1.1% on average, in 82 of our bare films.", "On average over the 83 of our bare TiO2 films that had both, one-shot HSE06 differs from self-consistent HSE06 by 1.2% in the energy for each area, -0.04 eV (-0.4%) in the ionisation energy and +0.40 eV (+10.1%) in the gap.", "All these functionals put the anatase, brookite and α-PbO₂-type crystals under rutile, but calorimetry has the first two 27 and 7 meV per cation over it (Ranade et al., 2002), so comparisons of TiO2's phases are biased against rutile."], "thickness_at_the_crystal's_density_nm": 0.69, "r²SCAN+rVV10_phase": "Of the 24 bonds that its middle has as cut, it has broken 0, and it has made 0 new. As vectors they lie 0.28 Å from the crystal's. The coordination there is 5.9. So it keeps its phase.", "energies": {"about": "The film's energy over that of its crystal, for the area of its two faces, so it's their mean.", "surface_energy_J_per_m2": {"r²SCAN+rVV10": 1.35, "r²SCAN": 1.136, "PBEsol": 0.991, "LDA": 1.199, "one-shot HSE06": 0.966, "HSE06": 0.976, "spread_as_percent_of_the_main_value": 28}, "the_compound's_usual_phase": "rutile (P4₂/mnm)", "the_film's_energy_over_that_phase's_crystal_meV_per_cation": {"r²SCAN+rVV10": 766.9, "r²SCAN": 630.3, "PBEsol": 532.9, "LDA": 663.6, "one-shot HSE06": 517.6, "HSE06": 524.3}, "its_own_crystal's_part_of_that_meV_per_cation": {"r²SCAN+rVV10": -15.8, "r²SCAN": -28.7, "PBEsol": -41.9, "LDA": -31.7, "one-shot HSE06": -42.7, "HSE06": -41.7}}, "r²SCAN+rVV10_stress": {"about": "The film's stress beyond its crystal's, as the mean of its two faces. It's positive where a face would shrink, and x is along the cell's first axis.", "surface_stress_N_per_m": {"xx": -3.79, "yy": -1.29, "xy": 0.0}}, "levels_eV": {"the_top's_vacuum_over_the_bottom's": {"r²SCAN+rVV10": -0.18, "r²SCAN": -0.18, "PBEsol": -0.17, "LDA": -0.17, "HSE06": -0.18}, "about_the_edges": "Against the vacuum beside each face. The film's own edges are its last filled and first empty levels, wherever in the film they lie. The crystal's edges are those of the bulk, placed by the mean potential at the middle layers' cations, so they leave out surface states and confinement.", "the_film's_own_edges": {"r²SCAN+rVV10": {"top": {"ionisation_energy": 8.19, "electron_affinity": 5.01}, "bottom": {"ionisation_energy": 8.36, "electron_affinity": 5.19}, "gap": 3.18}, "one-shot HSE06": {"top": {"ionisation_energy": 8.89, "electron_affinity": 4.16}, "bottom": {"ionisation_energy": 9.07, "electron_affinity": 4.34}, "gap": 4.73}, "HSE06": {"top": {"ionisation_energy": 8.95, "electron_affinity": 4.59}, "bottom": {"ionisation_energy": 9.13, "electron_affinity": 4.78}, "gap": 4.36}}, "the_crystal's_edges": {"r²SCAN+rVV10": {"top": {"ionisation_energy": 8.02, "electron_affinity": 5.3}, "bottom": {"ionisation_energy": 8.2, "electron_affinity": 5.48}, "gap": 2.72}, "one-shot HSE06": {"top": {"ionisation_energy": 8.72, "electron_affinity": 4.48}, "bottom": {"ionisation_energy": 8.9, "electron_affinity": 4.66}, "gap": 4.25}, "HSE06": {"top": {"ionisation_energy": 8.78, "electron_affinity": 4.92}, "bottom": {"ionisation_energy": 8.96, "electron_affinity": 5.1}, "gap": 3.86}}}, "r²SCAN+rVV10_structure": {"about": "Coordinations are Hoppe's effective ones, with their weighted bond lengths. An anion's charge is Bader's, with its hydrogens'. A face's anions are those down to 1.2 Å under its outer layer of cations.", "space_group_within_0.05_A": "Pc", "its_cut_leaves_two_like_faces": false, "the_crystal": {"coordination": 5.8, "bond_A": 1.943, "bader_charge_e": 2.35, "anions": ["16 O on 3 cations at 1.96 Å, -1.18 e"]}, "layers_of_cations_from_the_top": {"coordination": [4.3, 5.9, 4.4], "bond_A": [1.852, 1.935, 1.861], "bader_charge_e": [2.24, 2.34, 2.23]}, "spacings_between_them_A": [2.249, 2.202], "their_changes_from_the_crystal's_percent": [-4.9, -0.8], "each_face's_anions_and_any_foreign_ones_inside": {"top": ["2 O on 2 cations at 1.83 Å, -1.06 e", "4 O on 3 cations at 1.94 Å, -1.17 e"], "bottom": ["2 O on 2 cations at 1.82 Å, -1.04 e", "2 O on 3 cations at 1.96 Å, -1.17 e"]}, "cell_A": [[5.123, 0.0, 0.0], [0.0, 5.441, 0.0], [0.0, 0.0, 20.5]], "fractional_positions": {"O": "0.4535 0.6436 0.6584; 0.9535 0.8423 0.6584; 0.1791 0.3352 0.5566; 0.6791 0.1507 0.5566; 0.3151 0.8433 0.5534; 0.8151 0.6426 0.5534; 0.0445 0.1083 0.4519; 0.5445 0.3777 0.4519; 0.5600 0.8956 0.4385; 0.0599 0.5902 0.4385; 0.1939 0.8464 0.3416; 0.6939 0.6396 0.3416", "Ti": "0.6647 0.8506 0.6092; 0.1648 0.6354 0.6092; 0.8637 0.3643 0.4996; 0.3637 0.1217 0.4995; 0.9116 0.8351 0.3922; 0.4116 0.6508 0.3921"}}, "run_times": ["a crystal's r²SCAN+rVV10 relaxation in VASP, with steps from PET-MAD, 2 runs (12 to 24 atoms): 394 to 976 s each on 16 vCPUs (AMD EPYC, Intel Xeon).", "a search of the faces with the learned potential PET-MAD, 2 runs (18 atoms): 119 to 162 s each on 16 vCPUs (Intel Xeon).", "a film's r²SCAN+rVV10 relaxation in VASP, with steps from PET-MAD (18 atoms): 689 s on 8 vCPUs (AMD EPYC).", "a film's single points in VASP, in r²SCAN+rVV10, r²SCAN, PBEsol and the LDA, with Bader's charges by critic2 (18 atoms): 373 s on 8 vCPUs (AMD EPYC).", "a film's one-shot HSE06 single point in VASP, after one in r²SCAN+rVV10 (18 atoms): 161 s on 16 vCPUs (AMD EPYC).", "a film's HSE06 single point in VASP, after one in r²SCAN+rVV10 (18 atoms): 1,905 s on 16 vCPUs (AMD EPYC).", "a crystal's single points in VASP, in r²SCAN+rVV10, r²SCAN, PBEsol and the LDA, with Bader's charges by critic2, 2 runs (6 to 24 atoms): 170 to 459 s each on 8 vCPUs (AMD EPYC).", "a crystal's one-shot HSE06 single point in VASP, after one in r²SCAN+rVV10, 2 runs (24 atoms): 167 to 318 s each on 16 vCPUs (AMD EPYC).", "a crystal's HSE06 single point in VASP, after one in r²SCAN+rVV10, 3 runs (6 to 24 atoms): 2,179 to 6,388 s each on 32 vCPUs (AMD EPYC).", "a crystal's single points in VASP, in r²SCAN+rVV10, r²SCAN, PBEsol and the LDA, with Bader's charges by critic2 (24 atoms): 640 s on 16 vCPUs (AMD EPYC).", "a crystal's r²SCAN+rVV10 relaxation in VASP, with steps from PET-MAD, 2 runs (6 atoms): 218 to 370 s each on 8 vCPUs (AMD EPYC, Intel Xeon).", "a crystal's one-shot HSE06 single point in VASP, after one in r²SCAN+rVV10 (6 atoms): 351 s on 8 vCPUs (AMD EPYC)."]}